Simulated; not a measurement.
{"formula": "Li2PrTbO2Se2", "space_group": "P4mm", "property": "effective masses", "method": {"name": "r²SCAN without spin–orbit coupling or phonons, as the bare bands' conductivity masses, averaged over each edge's carriers at 300 K", "program": "Our DFT code and BoltzTraP2 26.3.1", "known_error": "We have no test with 4f electrons in the core, and in our tests against HSE06 with spin–orbit coupling, r²SCAN's mean masses were 8% off for the electrons of 12 semiconductors and 13% off for the holes of nine, which were mostly too light."}, "notes": ["A carrier's mass is the harmonic mean over directions.", "The distance to the next band is the least at one k-point, among the states within 0.1 eV of the edge.", "Real 4f levels, which are left out, can lie within the gap, and then take the place of a band edge.", "The remaining notes are on the crystal's structure and ground state.", "Pr and Tb are calculated as trivalent, with their 4f electrons held in the core, so those moments and levels are left out. Their PAW files are pslibrary's, regenerated with an added f projector that was set by agreement with VASP.", "The gap in r²SCAN is usually too narrow, unless a real 4f level lies inside it."], "structure": {"cell": {"a": 3.983, "c": 8.999}, "sites": [["Li", "2c", 0.5, 0, 0], ["Pr", "1a", 0, 0, 0.3723], ["Tb", "1b", 0.5, 0.5, 0.63], ["O", "2c", 0.5, 0, 0.5117], ["Se", "1a", 0, 0, 0.8278], ["Se", "1b", 0.5, 0.5, 0.1778]], "relaxed_in": "r²SCAN", "starting_structure": "a calculated one from the Open Quantum Materials Database"}, "values": {"electron_mass_mₑ": 0.95, "electron_density_of_states_mass_mₑ": 1.4, "effective_density_of_conduction_states_at_300_K_per_cm3": 4.2e+19, "conduction_bottom_at": "Γ", "distance_to_the_next_conduction_band_eV": 0.28, "hole_mass_mₑ": 0.79, "hole_masses_by_direction_mₑ": {"in the ab plane": 0.63, "along c": 1.6}, "hole_density_of_states_mass_mₑ": 3.7, "effective_density_of_valence_states_at_300_K_per_cm3": 1.8e+20, "valence_top_at": "Γ", "distance_to_the_next_valence_band_eV": 0.0}, "ground_state": {"method": "r²SCAN", "program": "our DFT code", "energy_above_hull_meV_per_atom": 15, "magnetic_order_without_4f_moments": "none"}, "notes_on_the_results": {"notes": ["Two bands meet at the valence top, to within 5 meV.", "The remaining notes are on the crystal's structure and ground state.", "Pr's filled 4f level can really lie above the anions' bands, and narrow the gap greatly. Tb's filled 4f level can really lie above the anions' bands, and narrow the gap greatly."]}, "run_times": {"this_property": ["Our DFT code, r²SCAN single point with band energies, 3 runs (8 atoms, 64 k-points): from 11 s (bands at 1 k-point) to 42 s (bands at 199 k-points) on 4 vCPUs (Intel Xeon), summing to 67 s.", "Our DFT code, r²SCAN single point with band energies, 4 runs (8 atoms, 64 k-points): from 6 s to 13 s (both of those: bands at 320 k-points) on 16 vCPUs, summing to 35 s.", "BoltzTraP2, band interpolation and Boltzmann transport (8 atoms, 5 bands, 718 irreducible k-points): 33 s on 4 vCPUs (AMD EPYC).", "Together these used 16 vCPU-minutes."]}}